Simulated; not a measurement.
{"formula": "Mo3Co2N", "space_group": "P4_132", "property": "dilute substitutional solute", "of": {"solute": "Al"}, "method": {"name": "r²SCAN supercell, relaxed in a fixed cell and corrected for its strain", "program": "dft", "known_error": "In pure non-magnetic metals, plain r²SCAN missed 22 measured heats of solution by 0.13 eV on average and up to 0.5, 32 changes of volume by 0.6 Å³ and up to 3.8, with transition metals' the worst, and 18 bindings with a vacancy by 0.07 eV and up to 0.2, and all three heats at saturation were 0.3 to 0.7 eV too high; no compound was checked; no magnet was checked in this functional."}, "notes": ["One atom of Al took the place of one of Co or Mo or N in a ferromagnetic supercell of 48 atoms that repeats every 9.4 Å, and the atoms were relaxed in the fixed cell. Each of three unlike sites was calculated.", "The remaining notes are on the crystal's structure and ground state.", "r²SCAN can give a metal moments that are too large, or that the real one lacks, and can choose the wrong order.", "r²SCAN puts the magnetic metals Cr, Fe and Co too low in energy beside many of their compounds, so this crystal's energy above the hull may be too high."], "caution": "Some of these results are doubtful; see the notes after them.", "values": {"replaces": "Co", "heat_of_solution_from_its_element_eV": -1.13, "chemical_potential_of_the_replaced_atom_for_that_heat_from_its_element_eV": 0.0, "heat_of_solution_at_saturation_eV": 1.04, "change_of_volume_Å3_per_solute_atom": 1.9}, "structure": {"cell": {"a": 6.636}, "sites": [["Mo", "12d", 0.125, 0.2028, 0.4528], ["Co", "8c", 0.071, 0.071, 0.071], ["N", "4a", 0.375, 0.375, 0.375]], "relaxed_in": "r²SCAN", "starting_structure": "a measured one from the Crystallography Open Database"}, "ground_state": {"method": "r²SCAN", "program": "dft", "energy_above_hull_meV_per_atom": 35, "magnetic_order": "ferromagnetic"}, "notes_on_the_results": {"notes": ["Its heat of solution on Co is −1.13 eV, counted from fcc Al (space group Fm-3m), so dissolving it gives off heat. By these energies the host lies above a mixture of other phases, and so can't grow in equilibrium. The conditions that those would set stand in for its growth, with a chemical potential, counted from the element at 0 K, of 0.00 eV for Co. The heat would be −0.21 eV on Mo and 3.48 eV on N. At saturation the heat on Co is 1.04 eV, with chemical potentials, counted from the elements at 0 K, of −2.17 eV for Al and 0.00 eV for Co, in equilibrium with elemental Co, elemental Mo, solid Mo₅N₆ (structure by analogy) and solid AlN from the Materials Project. That heat depends on how stable solid Mo₅N₆ really is, for which only a predicted structure was used. The higher the heat at saturation, the less dissolves. The host lies 35 meV per atom above its competing phases of other formulas, and is taken as level with them for the chemical potentials, which is a convention: setting them by the host and some of those phases could move a heat by many times that much.", "With the Al on Co, relaxing moves the nearest atoms: 3 Co by 0.04 Å outwards; 9 Mo by 0.03 Å outwards. The Al stays on the site, and as nearest neighbours has 3 Co at 2.50 Å and 9 Mo at 2.73 to 2.85 Å. By the cell's stress and the host's bulk modulus, each atom of Al would swell the crystal by 1.9 Å³, or 16% of a mean atom's volume. The Al has next to no moment. It changes the crystal's net moment by −2.96 μB.", "On Mo the Al would change the volume by −1.0 Å³, and has 2 N at 2.06 Å. On N it would change the volume by +12.0 Å³, ends 2.17 Å off the site, and has 2 Co at 2.15 Å and 2 Mo at 2.50 Å.", "No site between the atoms was calculated. Each cell was relaxed again after the Al had been pushed 0.3 Å off its place, so that no symmetry could hold it. That lowered the cell's energy by 1.91 eV for the lone Al on N, and the results above are for that form. A lower form may still have been missed. Zero-point motion and the entropy of vibrations are left out."]}, "run_times": {"this_property": ["Choice of a supercell: 1 s on 16 vCPUs (Intel Xeon).", "r²SCAN single point, 7 runs (spin-polarised): from 34 s (24 atoms, 432 k-points) to 6.8 min (48 atoms, 6×6×6 k-mesh) on 16 vCPUs (AMD EPYC), summing to 19 min.", "r²SCAN relaxation in a fixed cell, 10 runs (48 atoms, 3×3×3 k-mesh, spin-polarised): from 44 s (4 steps) to 6.2 min (19 steps) on 16 vCPUs, summing to 19 min.", "Together these used 10 vCPU-hours.", "Its runs, timed or not, include those on the perfect crystal, but not any shared ones behind its elements' energies and its competing phases."]}}